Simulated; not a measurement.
{"formula": "ScNbO4", "space_group": "P2/c", "property": "refractive index and optical absorption", "method": {"name": "r²SCAN by independent particles, moved to HSE06's gap, without excitons, local fields, phonons or spin–orbit coupling", "program": "dft", "known_error": "In our tests on 54 crystals with direct gaps over 1.2 eV, it missed the refractive index measured below the gap by 3% on average, while Abbe numbers were about a quarter too high, and absorption near the edge was often only half the measured."}, "notes": ["The onsets share the error of HSE06's gap. In our tests on 35 oxides of early transition metals to which it gave over 4 eV, HSE06's gap was always wider than the measured one, mostly an edge of absorption, by 1.0 eV on average.", "The remaining notes are on the crystal's structure and ground state.", "In a wide-gap oxide of Ti, V, Nb, Ta, Mo or W, the gap in r²SCAN is typically 0 to 15% below the measured edge of absorption, by our tests."], "structure": {"cell": {"a": 4.822, "b": 5.688, "c": 5.092, "beta": 91.07}, "sites": [["Sc", "2e", 0, 0.1824, 0.25], ["Nb", "2f", 0.5, 0.6839, 0.25], ["O", "4g", 0.2361, 0.1144, 0.5927], ["O", "4g", 0.2815, 0.3938, 0.0622]], "relaxed_in": "r²SCAN", "starting_structure": "a calculated one from the Materials Project"}, "values": {"refractive_index_at_long_wavelengths": 2.16, "electronic_permittivity": 4.68, "refractive_index_at_589_nm": 2.22, "refractive_index_at_589_nm_by_polarisation": {"along b": 2.15, "at 20° from c": 2.24, "at 21° from a": 2.26}, "birefringence_at_long_wavelengths": 0.109, "birefringence_at_589_nm": 0.12, "abbe_number": 30, "onset_of_direct_absorption_at_1_per_μm_eV": 5.22, "onset_above_band_gap_eV": 0.09, "onset_of_direct_absorption_at_10_per_μm_eV": 5.45, "direct_absorption_at_589_nm_per_μm": 0, "efficiency_of_an_ideal_solar_cell_0.5_μm_thick_by_direct_absorption_percent": 0.0}, "measured": ["The measured optical gap is 4.8 eV, from a fit with excitons, not a Tauc plot, at room temperature, by diffuse reflectance, on a powder, taken here to be of the form with space group P2/c (Garg et al., arXiv:2401.13477, 2024).", "A measured optical gap includes the effect of vibrations, which usually narrow it, by as much as 1 eV in the widest gaps. The exciton's binding lowers it too, and only some calculations include that. It can lie above a calculated one where the gap is indirect or forbidden, or where it is read from a Tauc plot, which depends on the kind of transition that is assumed."], "ground_state": {"method": "r²SCAN", "program": "dft", "energy_above_hull_meV_per_atom": 0, "magnetic_order": "none"}, "notes_on_the_results": {"notes": ["Every transition is moved up by 1.12 eV, which makes the least direct gap 5.17 eV, as in HSE06. The band gap in HSE06 is 5.13 eV, and without phonons nothing is absorbed between the two.", "The transition across r²SCAN's least direct gap, at Γ, is weak: its Kane energy 2|p|²/m is 0.90 eV, as a mean over polarisations. That is summed over the 2 transitions within about 0.03 eV of the lowest. The first transition at that point whose mean Kane energy is 1 eV or more lies 0.50 eV higher.", "Some polarisation reaches 1 per μm at 5.19 eV, and at 5.34 eV all of them do, a spread of 0.15 eV.", "Up to 12 eV, the mean ε₂, smoothed, has peaks of 7.5 at 6.7 eV and 5.8 at 10.1 eV."]}, "run_times": {"this_property": ["HSE06 single point with band energies (12 atoms, 40 k-points, bands at 9 k-points): 44 s on 16 vCPUs (AMD EPYC).", "r²SCAN single point with independent-particle optics, 2 runs (12 atoms, 120 k-points): 8 s (1 k-point for the optics, 40 empty bands) and 1.8 min (53 empty bands) on 4 vCPUs (AMD EPYC).", "Together these used 19 vCPU-minutes."]}}